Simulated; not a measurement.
{"formula": "NaAuGe", "space_group": "Imm2", "property": "plasma frequency and Fermi velocity", "method": {"name": "r²SCAN", "program": "The DFT code and BoltzTraP2 26.3.1", "known_error": "In our tests on 28 metals, its plasma frequencies missed the measured ones by 13% in the median and were mostly too high, most of all in the magnets Fe and FeSn, at 1.7 and 2.6 times the measured."}, "notes": ["BoltzTraP2 interpolated the bands from 317 irreducible k-points. The sums over the Fermi surface are at 300 K, without spin–orbit coupling. The plasma frequency is Drude's, unscreened. All electrons are taken to have one mean free path λ, which isn't calculated. Correlations that make electrons heavier are left out."], "caution": "The crystal's structure or ground state is in some doubt; see the notes after the results.", "structure": {"cell": {"a": 4.429, "b": 7.237, "c": 7.54}, "sites": [["Na", "2a", 0, 0, 0], ["Na", "2b", 0, 0.5, 0.1224], ["Au", "4d", 0, 0.2055, 0.4051], ["Ge", "4d", 0, 0.3239, 0.7286]], "relaxed_in": "r²SCAN", "starting_structure": "a measured one from the Crystallography Open Database"}, "values": {"plasma_frequency_eV": 4.66, "rms_fermi_velocity_1e5_m_per_s": 8.06, "resistivity_times_mean_free_path_1e-16_ohm_m2": 19.1, "lowest_plasma_frequency_eV": 3.24, "highest_plasma_frequency_eV": 5.7, "resistivity_times_mean_free_path_along_best_axis_1e-16_ohm_m2": 12.9, "resistivity_times_mean_free_path_along_worst_axis_1e-16_ohm_m2": 36.8}, "ground_state": {"method": "r²SCAN", "program": "dft", "energy_above_hull_meV_per_atom": 0, "magnetic_order": "none"}, "notes_on_the_results": {"notes": ["The plasma frequency is 5.70 eV along a, 4.72 along c and 3.24 along b, with a root mean square of 4.66. On their own k-mesh, these sums have 0.26 states per eV and atom at the Fermi level.", "The resistivity times λ is 12.9 × 10⁻¹⁶ Ω m² along a, 19.2 along c and 36.8 along b, with a harmonic mean of 19.1.", "The remaining notes are on the crystal's structure and ground state.", "Learned potentials relaxed some other structures of this formula and put them higher, and DFT didn't calculate them, so one may still be lower."]}, "run_times": {"this_property": ["r²SCAN single point with band energies (6 atoms, 360 k-points, bands at 106 k-points): 12 s on 4 vCPUs (AMD EPYC).", "r²SCAN single point with band energies, 2 runs (6 atoms, 360 k-points): 13 s (bands at 317 k-points) and 14 s (bands at 320 k-points) on 16 vCPUs (AMD EPYC).", "BoltzTraP2, band interpolation and Boltzmann transport, 2 runs (6 atoms, 3 bands): 8 s (106 irreducible k-points) and 8 s (317 irreducible k-points) on 4 vCPUs (AMD EPYC).", "Together these used 9.1 vCPU-minutes."]}}